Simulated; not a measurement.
{"formula": "YCoSi2", "space_group": "Cmcm", "property": "electron–phonon coupling and superconductivity", "method": {"name": "Harmonic phonons and their coupling to the electrons by linear response in r²SCAN, without spin–orbit coupling, and then the isotropic Eliashberg equations, with an assumed μ* of 0.13, the conventional value (arXiv:cond-mat/9604124), which we take at the phonons' root mean square energy", "program": "dft", "known_error": "In our tests on 39 superconductors it gave 0.3 to 5.5 times the measured transition temperature, and typically 1.3 times, on 20 its λ was typically 1.5 times the value inferred from experiment, and a few metals that hardly superconduct, or don't, got transitions of up to 12 K."}, "notes": ["The mesh of phonons stands for a supercell 12 Å wide. The electrons' smearing of 0.4 eV, with which the phonons were calculated, can hide a weak charge-density wave. For the sums over the Fermi surface, the phonons and their coupling were interpolated onto a much denser mesh.", "Our own script gets the gap at 0 K, which is Δ and not 2Δ, from the isotropic transition by Mitrović's fit, the coherence length from that gap, and the penetration depth from λ and the plasma energy, as means over directions for a crystal without defects."], "values": {"electron_phonon_coupling_lambda": 0.48, "lambda_by_the_element_that_moves": {"Y": 0.13, "Co": 0.16, "Si": 0.19}, "three_lowest_branches_share_of_lambda_percent": 34, "most_strongly_coupled_share_of_the_zone_that_gives_half_of_lambda_percent": 43, "superconducting_temperature_K": 1.1, "superconducting_temperature_at_other_mu_star_K": {"0.10": 2.0, "0.16": 0.54}, "superconducting_temperature_anisotropic_K": 1.2, "superconducting_temperature_by_mcmillans_formula_K": 1.3, "superconducting_temperature_by_allen_and_dynes_formula_K": 1.3, "superconducting_gap_meV": 0.17, "gap_spread_percent": 55, "london_penetration_depth_nm": 51, "coherence_length_nm": 470, "sommerfeld_coefficient_with_phonon_enhancement_mJ_per_K2_per_mol_of_formula_units": 5.9, "states_of_both_spins_at_fermi_level_per_eV_per_atom": 0.42, "plasma_energy_eV": 4.7, "root_mean_square_fermi_speed_1e6_m_per_s": 0.57, "coupling_weighted_logarithmic_mean_phonon_energy_meV": 19, "coupling_weighted_root_mean_square_phonon_energy_meV": 25, "lambda_times_mean_square_phonon_energy_meV2": 290, "phonon_energy_below_which_half_of_lambda_lies_meV": 18, "highest_phonon_energy_meV": 53}, "structure": {"cell": {"a": 4.024, "b": 16.178, "c": 3.958}, "sites": [["Y", "4c", 0, 0.1085, 0.25], ["Co", "4c", 0, 0.3205, 0.25], ["Si", "4c", 0, 0.4567, 0.25], ["Si", "4c", 0, 0.7501, 0.25]], "relaxed_in": "r²SCAN", "starting_structure": "a calculated one from the Materials Project"}, "ground_state": {"method": "r²SCAN", "program": "dft", "energy_above_hull_meV_per_atom": 0, "magnetic_order": "none"}, "notes_on_the_results": {"notes": ["The anisotropic transition temperature is from equations that let the gap vary over the Fermi surface, and follow the density of states away from the Fermi level. At a quarter of that temperature, the middle 90% of the states at the Fermi level have gaps of 0.13 to 0.23 meV, a spread of 55% of their mean.", "With an eighth of the points on the mesh for the Fermi surface, λ comes out within 1%, and the transition within 0.1 K. The full mesh's density of states is within 3% of the converged one. The phonons' own mesh wasn't refined. The phonons were calculated directly at none of the wavevectors that would double the primitive cell, so an instability there could be missed."]}, "run_times": {"this_property": ["r²SCAN single point, 2 runs (8 atoms): 6 s (64 k-points) and 12 s (672 k-points) on 4 vCPUs (AMD EPYC).", "r²SCAN relaxation (8 atoms, 270 k-points, 4 steps): 5 s on 16 vCPUs (AMD EPYC).", "r²SCAN DFPT electron–phonon coupling with its ground state, Boltzmann resistivity and Eliashberg equations (8 atoms, 405 k-points, 15-point q-mesh, 7,680-point fine k- and q-mesh): 17 min on 60 vCPUs (Intel Xeon).", "Together these used 18 vCPU-hours."]}}